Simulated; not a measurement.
{"formula": "Co2Ti3Nb(PO4)6", "space_group": "R3", "property": "Bader charges", "method": {"name": "r²SCAN+U (U = 2.3 eV on Co and 1.4 eV on Ti), with Bader's analysis of the density", "program": "our DFT code", "known_error": "In our tests on over 100 crystals, our DFT code's and VASP's mean charges of an element differed by 0.01 e in the median, and by about 0.3 e at most, in perchlorates, where our DFT code's match a calculation with all the electrons."}, "notes": ["Sites are numbered by element in the order of the structure's list, and are given only where an element's atoms differ by 0.05 e or more.", "A Bader charge is not an oxidation state: in a salt it's usually smaller, and in an alloy it also counts how the atoms share the space.", "Our own script averages the atoms' charges, and gives any maximum of the density on a bond between two like atoms of a non-metal or metalloid to those atoms.", "The remaining notes are on the crystal's structure and ground state.", "In our tests on oxides, the gap in r²SCAN with a U missed measured ones by 0.5 eV on average, and was about as often too wide as too narrow.", "r²SCAN+U can choose the wrong magnetic order, or give one to a crystal that really has none."], "caution": "The crystal's structure or ground state is in some doubt; see the notes after the results.", "values": {"mean_charges_e": {"Co": 1.28, "Ti": 2.3, "Nb": 2.85, "P": 3.91, "O": -1.49}, "charges_of_unlike_sites_e": {"Co1": 1.13, "Co2": 1.43, "Ti1": 2.49, "Ti2": 2.22, "Ti3": 2.2, "O1": -1.46, "O2": -1.44, "O3": -1.51, "O4": -1.52, "O5": -1.47, "O6": -1.51, "O7": -1.49, "O8": -1.52}, "mean_basin_volumes_Å3": {"Co": 11.8, "Ti": 7.5, "Nb": 9.2, "P": 2.8, "O": 15.4}}, "structure": {"cell": {"a": 8.703, "c": 20.484}, "sites": [["Co", "3a", 0, 0, -0.0095], ["Co", "3a", 0, 0, 0.4941], ["Ti", "3a", 0, 0, 0.136], ["Ti", "3a", 0, 0, 0.3557], ["Ti", "3a", 0, 0, 0.6352], ["Nb", "3a", 0, 0, 0.8556], ["P", "9b", 0.0032, 0.2968, 0.7435], ["P", "9b", 0.007, 0.7155, 0.2449], ["O", "9b", -0.0091, 0.8104, 0.1846], ["O", "9b", 0.0132, 0.1957, 0.8043], ["O", "9b", 0.0063, 0.8075, 0.3069], ["O", "9b", 0.0213, 0.191, 0.4207], ["O", "9b", 0.0146, 0.8242, 0.9159], ["O", "9b", 0.1342, 0.4688, 0.3491], ["O", "9b", 0.167, 0.4848, 0.7396], ["O", "9b", 0.171, 0.6961, 0.235]], "relaxed_in": "r²SCAN+U (U = 2.3 eV on Co and 1.4 eV on Ti)", "starting_structure": "a calculated one from the Materials Project"}, "ground_state": {"method": "r²SCAN+U", "program": "our DFT code", "energy_above_hull_meV_per_atom": 42, "magnetic_order": "antiferromagnetic", "kind_of_order_is_decided_in_this_method": false}, "notes_on_the_results": {"notes": ["The remaining notes are on the crystal's structure and ground state.", "The lowest calculated mixture of competing phases rests on the fitted energy of Co, with which that metal's compounds are usually off by 0.1 eV for each of its atoms, and seldom by over 0.3. Alloys and other metal-rich compounds of Co are left out in r²SCAN+U, and one of them might lower the mixture.", "The magnetic order is undecided, since the lowest states are too close to rank with confidence."]}, "run_times": {"this_property": ["Our DFT code, r²SCAN+U single point with Bader charges (72 atoms, 64 k-points, spin-polarised): 3.0 min on 16 vCPUs (AMD EPYC)."]}}